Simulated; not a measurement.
{"title": "Ru dissolved in Ti₂N", "series": ["Guests in Ti₂N, between the sites", "Guests in Ti₂N, on the N site", "Guests in Ti₂N, on the Ti site", "Ru in conducting nitrides, between the sites", "Ru in conducting nitrides, on a metal's site", "Ru in conducting nitrides, on a non-metal's site"], "method": "Plane-wave PAW DFT in our DFT code, in a neutral periodic cell of the ideal crystal, of fixed size, at 0 K, with no zero-point energy or spin–orbit coupling. The learned potential PET-MAD-S 1.6 proposed starting structures, and gives none of the values. r²SCAN relaxed them with quicker settings: a 2×2×2 k-mesh, a smearing of 0.2 eV, coarser grids, larger cores for a host's late metals, and plane waves that fade out around 390 eV. r²SCAN's energies are single points at those structures, on a 6×6×6 mesh (interpolated from a coarser one) with that cutoff at 510 eV and a search for lower electronic and magnetic states, and are extrapolated from a smearing of 0.1 eV to none. PBEsol, RPBE and optB86b-vdW gave single points on the coarse mesh, with spin only where r²SCAN has moments and with those structures stretched to each one's own lattice, and take r²SCAN's correction for the mesh.", "definitions": "A solution energy is that of putting one guest atom in the crystal, and is positive where that costs energy. The guest comes from hexagonal close-packed Ru. A removed host atom goes to a reservoir at either of two limits. Each is where the host meets that pure element (hexagonal close-packed Ti; N₂ gas) or, if that comes first, where the other element's vacancies cost nothing. Each method has its own limits, which are named as in r²SCAN. These are outer bounds, which ignore antisites, the host's other compounds and any that the guest would form. A relaxation volume is by how much the defect would swell the crystal at a fixed shape (which the bulk modulus also assumes), from the cell's pressure. The strain energy is roughly what that swelling would take off the solution energy, and hasn't been taken off. A route's highest saddle includes the making of any vacancy, and so is its activation energy in equilibrium, along its easiest direction. Routes and sites that aren't listed aren't compared, and may be lower.", "known_errors": "These solution energies haven't been checked against measurements. Interstitials' barriers in compounds haven't been checked against measurements. In compounds, activation energies were on average 51% off the measured ones, and 9 of 10 were too high. That misses our mark for the values. In tests, a final mesh 1.6 times as dense moved 9 solution energies by 0.03 eV on average (0.9% of their size, and 0.06 eV at most). Cells of twice the size moved 15 solution energies by 0.05 eV on average (1.4% of their size, and 0.19 eV at most). VASP in our DFT code's place moved 9 solution energies by 0.01 eV on average (0.3% of their size, and 0.03 eV at most).", "doubts": ["Some of these results are doubtful; see the notes after them."], "host": {"name": "Ti₂N", "structure": "anti-rutile", "space_group": "P4_2/mnm (136)", "r²SCAN lattice constants, Å": [4.935, 4.935, 3.023], "r²SCAN bulk modulus, GPa": 217, "supercell": "96 sites, at least 11.57 Å from their images", "formation energy, eV per atom": {"r²SCAN": -1.47, "PBEsol": -1.47, "RPBE": -1.18, "optB86b-vdW": -1.45}, "r²SCAN chemical potentials, in eV from the pure elements'": {"Ti-rich": {"Ti": 0.0, "N": -4.4}, "N-rich": {"Ti": -2.2, "N": 0.0}}}, "sites": {"on the Ti site": {"solution energy, eV": {"against pure Ti": {"r²SCAN": 1.98, "PBEsol": 1.94, "RPBE": 1.84, "optB86b-vdW": 1.91}, "Ti-rich": {"r²SCAN": 1.98, "PBEsol": 1.94, "RPBE": 1.84, "optB86b-vdW": 1.91}, "N-rich": {"r²SCAN": -0.23, "PBEsol": -0.27, "RPBE": 0.07, "optB86b-vdW": -0.27}}, "agreement": "r²SCAN, PBEsol, RPBE and optB86b-vdW put its value against pure Ti from 1.84 to 1.98 eV, a spread of 7% of r²SCAN's value.", "in r²SCAN": {"guest's nearest atoms' distances, Å": {"N": [2.04, 2.15, 2.15]}, "guest's moment, μB": 0.0, "relaxation volume, Å³": -2.1, "those distances in the perfect crystal, Å": {"N": [2.07, 2.07, 2.07]}, "guest's distance from the site, Å": 0.07, "largest move of a host atom, Å": 0.04, "strain energy of the fixed cell, eV": 0.0, "atoms around the guest (x y z from it, Å)": "N -1.44 -1.44 0.00; N 1.08 1.08 -1.52; N 1.08 1.08 1.52; Ti -0.39 -2.39 -1.50; Ti -2.39 -0.38 -1.50; Ti -0.39 -2.39 1.50; Ti -2.39 -0.38 1.50; Ti 2.03 2.03 0.00; Ti 2.49 -0.42 -1.51; Ti 2.49 -0.42 1.51; Ti -0.43 2.49 -1.51; Ti -0.43 2.49 1.51; Ti 0.05 0.05 -3.03; Ti 0.05 0.05 3.03"}}, "on the N site": {"solution energy, eV": {"against pure N": {"r²SCAN": 7.19, "PBEsol": 7.57, "RPBE": 6.39, "optB86b-vdW": 7.34}, "Ti-rich": {"r²SCAN": 2.79, "PBEsol": 3.15, "RPBE": 2.84, "optB86b-vdW": 2.99}, "N-rich": {"r²SCAN": 7.19, "PBEsol": 7.57, "RPBE": 6.39, "optB86b-vdW": 7.34}}, "agreement": "r²SCAN, PBEsol, RPBE and optB86b-vdW put its value against pure N from 6.39 to 7.57 eV, a spread of 16% of r²SCAN's value.", "in r²SCAN": {"guest's nearest atoms' distances, Å": {"Ti": [2.27, 2.27, 2.33, 2.33, 2.34, 2.34]}, "guest's moment, μB": 0.0, "relaxation volume, Å³": 19.7, "those distances in the perfect crystal, Å": {"Ti": [2.07, 2.07, 2.07, 2.07, 2.07, 2.07]}, "guest's distance from the site, Å": 0.02, "largest move of a host atom, Å": 0.29, "strain energy of the fixed cell, eV": 0.22, "atoms around the guest (x y z from it, Å)": "Ti -1.62 -1.58 0.00; Ti 1.58 1.62 0.00; Ti 1.06 -1.06 1.79; Ti 1.06 -1.06 -1.79; Ti -1.08 1.08 -1.77; Ti -1.08 1.08 1.77; N -0.02 0.02 3.16; N -0.02 0.02 -3.16"}}, "added, as an interstitial": {"solution energy, eV": {"r²SCAN": 4.37, "PBEsol": 4.57, "RPBE": 4.33, "optB86b-vdW": 4.26}, "agreement": "r²SCAN, PBEsol, RPBE and optB86b-vdW put it from 4.26 to 4.57 eV, a spread of 7% of r²SCAN's value.", "in r²SCAN": {"form": "The guest lies off the sites, 1.33 Å from the nearest. Empty or shared sites: Ti (1.3 Å from the guest), N (1.7 Å from the guest). An atom of Ti lies off the sites, 2.04 Å from the guest. An atom of N (3.1 Å from the guest) lies off the sites, 1.96 Å from an atom of Ti.", "guest's nearest atoms' distances, Å": {"Ti": [2.04, 2.35, 2.35, 2.48]}, "guest's moment, μB": 0.0, "relaxation volume, Å³": 15.1, "atoms around the guest (x y z from it, Å)": "Ti 1.98 -0.49 -0.01; Ti -1.53 -0.84 1.57; Ti -1.53 -0.84 -1.59; Ti -1.67 1.83 -0.01; Ti 0.92 2.31 1.47; Ti 0.92 2.31 -1.49; N 2.45 0.85 1.52; N 2.45 0.85 -1.54; N -2.63 -1.68 -0.01; Ti 0.85 -2.65 1.52; Ti 0.85 -2.65 -1.53; Ti 1.26 -0.16 2.93; Ti 1.26 -0.16 -2.95; N -2.73 0.84 1.50; N -2.73 0.84 -1.52; N -0.15 3.29 -0.01; N -0.19 -1.65 3.01; N -0.19 -1.65 -3.03", "strain energy of the fixed cell, eV": 0.13}}}, "compared": {"Ti-rich": {"lowest of these sites": {"r²SCAN": "Ti site", "PBEsol": "Ti site", "RPBE": "Ti site", "optB86b-vdW": "Ti site"}, "each route's highest saddle over the guest on its lowest site, eV": {"as an interstitial": {"r²SCAN": 2.62, "PBEsol": 2.7, "RPBE": 2.64, "optB86b-vdW": 2.49}, "by Ti vacancies": {"r²SCAN": 6.16, "PBEsol": 6.55, "RPBE": 5.62, "optB86b-vdW": 6.22}}, "lowest of these routes": {"r²SCAN": "as an interstitial", "PBEsol": "as an interstitial", "RPBE": "as an interstitial", "optB86b-vdW": "as an interstitial"}}, "N-rich": {"lowest of these sites": {"r²SCAN": "Ti site", "PBEsol": "Ti site", "RPBE": "Ti site", "optB86b-vdW": "Ti site"}, "each route's highest saddle over the guest on its lowest site, eV": {"as an interstitial": {"r²SCAN": 4.82, "PBEsol": 4.91, "RPBE": 4.41, "optB86b-vdW": 4.67}, "by Ti vacancies": {"r²SCAN": 3.95, "PBEsol": 4.34, "RPBE": 3.85, "optB86b-vdW": 4.04}}, "lowest of these routes": {"r²SCAN": "by Ti vacancies", "PBEsol": "by Ti vacancies", "RPBE": "by Ti vacancies", "optB86b-vdW": "by Ti vacancies"}}}, "notes_on_the_results": {"doubts": ["With the quicker settings r²SCAN also found a structure 0.26 eV under the lowest interstitial, in which the defect has come apart or disordered the host. It isn't counted.", "The route as an interstitial has doubts, which its own record lists."]}, "run_times": ["r²SCAN relaxation of the perfect supercell, in our DFT code (96 atoms): 59 s on 16 vCPUs (AMD EPYC).", "r²SCAN single points at the full cutoff, on the fine mesh with a search for lower electronic states, and on the coarse mesh, in our DFT code, 8 runs (96 to 97 atoms): 681 to 1,086 s each on 16 vCPUs (AMD EPYC, Intel Xeon).", "single points in PBEsol, RPBE, optB86b-vdW, in our DFT code, 4 runs (96 to 97 atoms): 85 to 866 s each on 8 vCPUs (AMD EPYC).", "relaxations of a reference crystal or molecule in each functional, in our DFT code, 8 runs (2 to 6 atoms): 7 to 43 s each on 8 vCPUs (AMD EPYC).", "a search for single sites' forms with the learned potential PET-MAD-S 1.6, which only proposes structures, 2 runs (96 atoms): 77 to 100 s each on 4 vCPUs (AMD EPYC).", "r²SCAN relaxations of one site, in our DFT code, 2 runs (96 atoms): 153 to 158 s each on 8 vCPUs (AMD EPYC).", "a search for forms and paths with the learned potential PET-MAD-S 1.6, which only proposes structures (97 atoms): 1,316 s on 8 vCPUs (AMD EPYC).", "a stretch of the search for the lowest path, which is many r²SCAN relaxations and elastic bands, in our DFT code, 6 runs (97 atoms): 1,926 to 2,857 s each on 16 vCPUs (AMD EPYC).", "single points in HSE06, in our DFT code (97 atoms): 45 s on one H200."]}